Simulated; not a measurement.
{"formula": "MgGa2", "space_group": "Pbam", "property": "electric field gradients and quadrupole couplings", "method": {"name": "r²SCAN", "program": "dft", "known_error": "In our tests on 74 crystals, 83 quadrupole couplings of various elements lay typically 10% from the measured ones, and within 25% four times in five, though small ones can be far off."}, "notes": ["The gradients are for atoms at rest. Vzz is the tensor's principal value of largest size. A coupling is the size of eQVzz/h, for the isotope's tabulated quadrupole moment Q (Stone, IAEA, INDC(NDS)-0833, 2021). A site's number counts its element's sites in the structure's order.", "The remaining notes are on the crystal's structure and ground state.", "A real form can lie above another if it is made at high pressure or temperature. DFT can also misrank two forms, as r²SCAN puts rutile above anatase, and hcp Co above bcc."], "caution": "Some of these results are doubtful; see the notes after them.", "structure": {"cell": {"a": 6.72, "b": 16.184, "c": 4.078}, "sites": [["Mg", "4g", 0.1767, 0.0773, 0], ["Mg", "4g", 0.2001, 0.7801, 0], ["Ga", "4g", 0.0995, 0.4332, 0], ["Ga", "4h", 0.026, 0.6585, 0.5], ["Ga", "4h", 0.0937, 0.1902, 0.5], ["Ga", "4h", 0.1426, 0.9371, 0.5]], "relaxed_in": "r²SCAN", "starting_structure": "a calculated one from the Materials Project"}, "values": {"sites": {"Mg1": {"Vzz_1e21_V_per_m2": -0.82, "asymmetry": 0.6, "isotope": "25Mg", "quadrupole_coupling_size_MHz": 3.94, "highest_NQR_line_MHz": 1.11}, "Mg2": {"Vzz_1e21_V_per_m2": 0.44, "asymmetry": 0.77, "isotope": "25Mg", "quadrupole_coupling_size_MHz": 2.11, "highest_NQR_line_MHz": 0.579}, "Ga1": {"Vzz_1e21_V_per_m2": -2.46, "asymmetry": 0.71, "Vzz_axis": "towards a neighbouring Mg", "isotope": "69Ga", "quadrupole_coupling_size_MHz": 10.2, "highest_NQR_line_MHz": 5.48}, "Ga2": {"Vzz_1e21_V_per_m2": -0.68, "asymmetry": 0.13, "Vzz_axis": "at 22° to its shortest bond (to Ga)", "isotope": "69Ga", "quadrupole_coupling_size_MHz": 2.8, "highest_NQR_line_MHz": 1.4}, "Ga3": {"Vzz_1e21_V_per_m2": -1.58, "asymmetry": 0.68, "Vzz_axis": "at 30° to its shortest bond (to Ga)", "isotope": "69Ga", "quadrupole_coupling_size_MHz": 6.53, "highest_NQR_line_MHz": 3.51}, "Ga4": {"Vzz_1e21_V_per_m2": 3.27, "asymmetry": 0.35, "Vzz_axis": "towards a neighbouring Ga", "isotope": "69Ga", "quadrupole_coupling_size_MHz": 13.5, "highest_NQR_line_MHz": 6.89}}}, "ground_state": {"method": "r²SCAN", "program": "dft", "energy_above_hull_meV_per_atom": 7, "magnetic_order": "none"}, "notes_on_the_results": {"notes": ["At Ga2, a coarser mesh of k-points changes the gradient by 10%.", "By Löwdin's projections, Ga1's p orbital along the axis of Vzz holds 0.87 electrons, and the two across it 0.80 each on average; Ga3's p orbital along the axis of Vzz holds 0.92 electrons, and the two across it 1.02 each on average; Ga4's p orbital along the axis of Vzz holds 0.73 electrons, and the two across it 0.84 each on average. These counts move charge from anions to cations, so they compare only between sites with like neighbours, and to about 0.03 electron. In our tests an imbalance of under 0.2 electron followed the gradient poorly.", "At Mg1 and Mg2, a coarser mesh of k-points may change the gradient by up to a quarter, or by 0.04 × 10²¹ V/m² where it is small.", "The remaining notes are on the crystal's structure and ground state.", "The crystal lies 7 meV per atom above another structure of this formula, a measured one (COD 1523559) in space group P6_3/mmc."]}, "run_times": {"this_property": ["r²SCAN single point with electric field gradients, 2 runs (24 atoms): 45 s (192 k-points) and 74 s (420 k-points) on 16 vCPUs (Intel Xeon).", "r²SCAN single point (24 atoms, 192 k-points): 38 s on 16 vCPUs (AMD EPYC).", "Together these used 42 vCPU-minutes."]}}